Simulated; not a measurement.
{"formula": "LiCdNp2O8", "space_group": "Cmm2", "property": "altermagnetism and spin splitting", "method": {"name": "r²SCAN+U (U = 1 eV on Np)", "program": "dft", "known_error": "Its classing of a given order agreed with a second analysis for all 137 antiferromagnets in our tests, so it is as sure as the calculated order and structure."}, "notes": ["These values belong to the calculated collinear order, which may well not be the real one, and another order would have others.", "The values leave out spin–orbit coupling.", "The remaining notes are on the crystal's structure and ground state.", "The moments on neptunium are the spins alone, without the orbital moment, which opposes the spin and is usually as large or larger. The real moments on neptunium, and their order, may be quite different, or they may vanish.", "With spin–orbit coupling a gap in r²SCAN+U is usually too narrow, so it needn't be nearer the real one than the gap without.", "r²SCAN+U can choose the wrong magnetic order, or give one to a crystal that really has none.", "With a U, an order of the f orbitals can distort a crystal far more than it really does."], "caution": "The crystal's structure or ground state is in some doubt; see the notes after the results.", "values": {"is_altermagnet": false, "largest_spin_moment_within_a_sphere_μB": 0.9}, "structure": {"cell": {"a": 6.654, "b": 6.89, "c": 6.964}, "sites": [["Li", "2a", 0, 0, 0], ["Cd", "2a", 0, 0, 0.4963], ["Np", "2b", 0, 0.5, 0.2438], ["Np", "2b", 0, 0.5, 0.7532], ["O", "4d", 0.2193, 0, 0.2405], ["O", "4d", 0.2207, 0, 0.7547], ["O", "4e", 0, 0.3164, 0.9898], ["O", "4e", 0, 0.3173, 0.5058]], "relaxed_in": "r²SCAN+U (U = 1 eV on Np)", "starting_structure": "a calculated one from the Alexandria database"}, "ground_state": {"method": "r²SCAN+U", "program": "dft", "energy_above_hull_meV_per_atom": 52, "magnetic_order": "antiferromagnetic", "kind_of_order_is_decided_in_this_method": false}, "notes_on_the_results": {"notes": ["In the calculated order, spins are opposed in half of the Np1–Np1 pairs at 4.79 Å and in all at 6.65 Å. An element's sites are numbered as they come in the structure. The real crystal's pattern can be another.", "It isn't an altermagnet, since a translation takes one spin's atoms to the other's, which makes the two spins' bands the same at every k-point. None of the orders that were searched is one.", "The remaining notes are on the crystal's structure and ground state.", "The crystal's relaxation began in space group C2/m with 12 atoms in the primitive cell, and didn't keep that symmetry.", "The magnetic order is undecided, since the lowest states are too close to rank with confidence."]}}